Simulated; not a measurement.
{"formula": "Sr2ZrPt4Ga3", "space_group": "P-4m2", "property": "orbital make-up of the electronic states", "method": {"name": "r²SCAN, with Löwdin's projections of the states", "program": "our DFT code", "known_error": "In our tests on 61 crystals, our DFT code and VASP agreed within 0.05 eV on a centre and 1 point on a share nine times in ten, but another choice of orbitals often changes a share by 10 to 60% of itself, and typically moves a centre by 0.1 eV, or by 0.3 for an early metal's d and 0.7 for a metal's p."}, "notes": ["Our DFT code projects the states on free atoms' orbitals, made orthogonal by Löwdin's method, and our own script averages over energy, so counts and shares are approximate.", "A shell's centre is the mean energy of the middle 80% of its filled states, over all its element's atoms, and its marks are the means around their 10% and 90% points. Its count includes its share of the bonds, so a formally empty shell has one too.", "Energies are from the Fermi level, and states are counted down to −12 eV, or −17 for Zr 4d, Ga 4s and Ga 4p. A shell may have gaps between its marks, so its centre is a mean and needn't be a level. Weight in a distant band can pull a mark far out, and the centre too.", "Densities of states are of both spins, and are converged to about 5%, except beside narrow peaks and in dips. Those at the Fermi level are averaged over about 0.1 eV, so beside a steep edge they take in its tail.", "The rest of the states lies in shells that aren't named, such as most elements' outer s, or in no orbital, as between the atoms. Most metals' empty p shells aren't projected on, so their neighbours' counts and shares take in part of that weight.", "The empty d shell of Sr is projected on for the shares, and not for the counts.", "The d shell of Sr is wide enough to take in part of the neighbours' states, so its weight at the Fermi level can be too high.", "These states are calculated without spin–orbit coupling, which would split Pt 5d."], "structure": {"cell": {"a": 4.294, "c": 11.084}, "sites": [["Sr", "2g", 0, 0.5, 0.265], ["Zr", "1a", 0, 0, 0], ["Pt", "1c", 0.5, 0.5, 0.5], ["Pt", "1d", 0, 0, 0.5], ["Pt", "2g", 0, 0.5, 0.8538], ["Ga", "1b", 0.5, 0.5, 0], ["Ga", "2g", 0, 0.5, 0.6231]], "relaxed_in": "r²SCAN", "starting_structure": "a calculated one from the Alexandria database"}, "values": {"filled_shells": {"Zr 4d": {"electrons_per_atom": 3.0, "centre_eV": -2.71, "lower_mark_eV": -5.3, "upper_mark_eV": -0.2}, "Pt 5d": {"electrons_per_atom": 9.0, "centre_eV": -3.68, "lower_mark_eV": -5.0, "upper_mark_eV": -2.3}, "Ga 4s": {"electrons_per_atom": 1.3, "centre_eV": -6.83, "lower_mark_eV": -8.6, "upper_mark_eV": -1.7}, "Ga 4p": {"electrons_per_atom": 2.4, "centre_eV": -3.16, "lower_mark_eV": -5.6, "upper_mark_eV": -0.4}}, "states_at_the_fermi_level_per_eV_per_atom": 0.67, "mean_states_per_eV_per_atom_in_ranges_from_the_fermi_level": {"−1.5 to 0 eV": 0.41, "−0.3 to 0 eV": 0.57, "0 to 0.3 eV": 0.57, "0 to 1.5 eV": 0.53}, "shares_at_the_fermi_level_percent": {"Pt 5d": 27, "Ga 4p": 27, "Zr 4d": 20, "Sr 4d": 15, "Ga 4s": 2, "the rest": 10}, "states_at_the_fermi_level_per_eV_per_atom_of_its_element": {"Sr 4d": 0.5, "Zr 4d": 1.34, "Pt 5d": 0.45, "Ga 4s": 0.047, "Ga 4p": 0.59}}, "ground_state": {"method": "r²SCAN", "program": "our DFT code", "energy_above_hull_meV_per_atom": 46, "magnetic_order": "none"}, "notes_on_the_results": {"notes": ["Within 1.5 eV of the Fermi level the density of states, per eV and atom and averaged over about 0.1 eV, is highest (0.77) at +0.70 eV. It stays above half of that from −0.47 to +1.13 eV. Within 1.5 eV of the Fermi level it is lowest (0.21) at −1.30 eV."]}, "run_times": {"this_property": ["Our DFT code, r²SCAN single point with density of states, 2 runs (10 atoms, 256 k-points, 1,350-point k-mesh for the density of states): 34 to 41 s each on 16 vCPUs (AMD EPYC).", "Of these, the runs added for the analysis of the shells (methods run: r²SCAN) used 11 vCPU-minutes.", "Of these, the runs added for the analysis of the Fermi level (methods run: r²SCAN) used 9.1 vCPU-minutes.", "A calculation may also rest on runs that weren't added for it."]}}